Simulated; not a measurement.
{"subject": "A step of wet etching: the Hf–O bond of Hf(OH)₃–OHf(OH)₃, attacked in water by H₃O⁺ (hydrolysis), with 4 further water molecules", "context": "The cluster is a free molecule that stands for one site of HfO₂, with no lattice to hold it. A metal starts with at most four neighbours here, fewer than it has in many solids, and so may react far more easily than its film. Its levels include its uptake of water, which is taken to be fast, so they aren't like for like with a nonmetal's. It can take up only the case's own few waters, which it shares with any second metal, so it may still have too few. The etchant is met in acid baths. Clusters and etchants are crossed systematically, so this needn't be a workable etch, and one step's rate isn't a film's etch rate.", "cluster_smiles": "[OH][Hf]([OH])([OH])[O:2][Hf:1]([OH])([OH])[OH]", "etchant_smiles": "[OH3+:3]", "numbered_atoms": "1 is the centre, 2 leaves it, and 3 or an atom like it attacks. Protons on N, O, S and halogens are free to move, so the names are of the starting forms.", "total_charge": 1, "method": {"search": "A learned potential (OrbMol-v2), with a correction for the solvent that we fitted to DFT, searched at random for the complexes, intermediates and saddles, with protons passing directly or by way of the other molecules. It kept only paths on which the named etchant breaks the named bond, though a water may bind the centre too, and which leave the cluster's other bonds whole. So an attack by another of the molecules, on another bond or on a capping group may be faster. It also left out structures with a further bridge to a metal, which can be much lower. Most of that search ran on a quicker network that we taught to copy the potential, which then refined the lowest. A second search tried more of the waters on each metal, and other ways of sharing them and their protons, at the minima and saddles of the likelier paths, and a third did so again at those that then seemed to decide the barrier. DFT converged those that seemed clearly lower, and ωB97M-V chose among them. B3LYP-D4 binds each of a metal's ligands about 10 kJ/mol more weakly than ωB97M-V. That, and its liking for H₃O⁺, were then allowed for in choosing those forms, the paths and the side wells. All structures are closed shells, so no path by way of radicals, or of the solid's own electrons and holes, was searched.", "structures_and_vibrations": "B3LYP-D4 in PySCF, in a C-PCM continuum of water with SMD's radii (but at least 2 Å for metals), then converged the lowest candidates, followed each saddle downhill to both its ends by relaxations in short steps, and gave the vibrations, by differences of its forces. Its basis is def2-SVP on H to F, and def2-TZVP on heavier atoms without the main groups' f functions, with diffuse functions on N, chalcogens and halogens. Every structure, vibration and energy here is from DFT or beyond. ", "energies": "Final energies are single points by PySCF, in the def2-TZVPD basis with density fitting, in SMD's continuum of water at 25 °C, with SMD18's radii for Br and I and at least 2 Å for each metal. Elements past Kr have def2's scalar-relativistic core potentials, and there is no other relativity, no spin–orbit coupling and no counterpoise correction. The second continuum is C-PCM, with 1.2 times the van der Waals radii (1.32 Å for H, and at least 2.4 Å for metals) and no surface tensions. The values in a vacuum are on the same structures. There most ions with two or more negative charges don't bind their last electrons, which only the basis holds in. CCSD(T) is a composite estimate of its basis limit in a vacuum, with ωB97M-V's solvation energy added: Hartree–Fock in quadruple zeta, MP2's correlation extrapolated from triple and quadruple zeta (both by PySCF), and Psi4's DLPNO-CCSD(T) less its local MP2 in triple zeta, with its normal cut-offs, but for a tight one on pairs and looser ones on triples. The bases are jun-cc-pV(n+d)Z for H, B to F and Al to Cl, cc-pwCVnZ for the d block, and aug-cc-pwCVnZ less its highest diffuse shell for the heavier p block, with core potentials from Cu on. The d block's outer cores and the heavier p block's d shells are correlated, and other cores are frozen. On 14 small reactions of ours, the local approximation was 0.014 eV (0.6% of their mean size) from canonical CCSD(T) on average, and at most 0.04 eV (3%), and bound every complex a little too weakly.", "charges_and_bond_orders": "Charges, Wiberg's bond orders (both in intrinsic atomic orbitals) and frontier levels are ωB97M-V's in SMD. Atoms are numbered by their lines in that point's own structure, and angles are in degrees.", "free_energies": "A free energy adds to each method's energy the zero-point and thermal terms of a rigid rotor and harmonic oscillator, with Grimme's free-rotor entropy for soft modes, at 1 mol/L. Each state is the lowest arrangement that was found for it, with no symmetry number or entropy of conformers, so values are for one bond. Changes of conformer and of hydrogen bonds, the moves of protons away from an intermediate's centre or within the reactants' and products' complexes, and a metal's uptake of water are all taken to be fast.", "barriers_and_rates": "The barrier is the largest rise in free energy along the path, from the separate reactants, their complex, or any intermediate that is reached before that rise's top. B3LYP-D4, with estimated thermal terms, judges which minima off the path are so reached. But where such a minimum seemed deep enough to raise the barrier, and its way in lay within about 30 kJ/mol of that top, ωB97M-V at 25 °C settles it for all methods. Every method's barrier is along the path that is lowest by ωB97M-V, which needn't be its own lowest. Rates are Eyring's, with no tunnelling or recrossing. The continuum is that of pure water at 25 °C at every temperature, which is a rough stand-in for a hot or concentrated bath, and its own entropy is counted in the energy. Bringing molecules together costs a gas's entropy here, so a barrier from the separate reactants probably grows too fast with temperature, by roughly 15 kJ/mol in 100 K, and these rates give no reliable activation energy."}, "known_errors": "These calculations missed their check against measurements, in every method. On 31 measured rates of molecules in water, ωB97M-V's barriers are 13 kJ/mol (17%) off on average, which is over a hundredfold in rate. It orders 49 of 53 clearly different pairs of molecules' rates rightly, but its differences are about as far off as the measured ones are large. Against 19 etch rates of Si, Ge and their compounds, each taken as one site's barrier, it's 27 kJ/mol (30%) off, and orders only 16 of 21 clear pairs rightly, so it doesn't predict selectivities. Its 22 activation energies are 30 kJ/mol (51%) too low on average. No molecule tested an oxidation, fluoride's attack on Si, or any bond of Si or Ge but Si–O, and nothing tested HfO₂, ZrO₂, a low-k film or any III–V compound but AlN. For metals, ωB97M-V's barriers are 15 kJ/mol (29%) too low on average for eight exchanges on dissolved Al and Ga. Against nine etch rates of metals' oxides they are 44 (54%) too low, and order only 8 of 14 clear pairs rightly. Water's own path also runs in such a bath, so a barrier above water's doesn't mean that this etchant slows the step. In our own tests, three new searches in place of the one, with an earlier and less thorough way of following them up, moved 102 barriers by 4 kJ/mol (6%) on average, 13 of them by over 10, and by at most 26. Converging and vibrating the structures again in a triple-zeta basis on every atom moved 21 smaller cases' barriers by 1.2 kJ/mol (1.4%) on average, and by at most 4. The forces leave out the grid's response. Adding it, on a finer grid, moved 34 structures' free energies by 0.3 kJ/mol on average (0.4% of a typical barrier), and by at most 3.", "separate_reactants": {"about": "The zero of every level is the cluster alone at 1 mol/L, and the etchant together with its waters at 1 mol/L, each in the continuum. Its metal has taken up no more water there, so the other levels include any that it then binds.", "cluster": {"centre": "Hf6", "centre's_charge": 1.86, "centre's_neighbours": [{"atoms": "Hf6–O5", "group": "O(Hf), which leaves", "length_ang": 1.968, "bond_order": 0.92, "charge": -0.86, "hydrogen_bonds_accepted": 0}, {"atoms": "Hf6–O7", "group": "OH", "length_ang": 1.984, "bond_order": 0.88, "charge": -0.87, "hydrogen_bonds_accepted": 0, "angle_from_the_leaving_atom": 113}, {"atoms": "Hf6–O8", "group": "OH", "length_ang": 2.009, "bond_order": 0.8, "charge": -0.87, "hydrogen_bonds_accepted": 1, "angle_from_the_leaving_atom": 103}, {"atoms": "Hf6–O9", "group": "OH", "length_ang": 1.998, "bond_order": 0.85, "charge": -0.88, "hydrogen_bonds_accepted": 0, "angle_from_the_leaving_atom": 109}], "highest_filled_eV": -10.87, "lowest_empty_eV": 0.514}, "etchant_with_its_waters": {"molecules": "H₃O⁺ + 4 H₂O", "highest_filled_eV": -11.973}}, "mechanism": "hydrolysis, in which the metal's uptake of water isn't counted as a step of its own", "lowest_path_found": [{"point": "the reactants' complex", "molecules": "Hf₂H₁₅O₁₁⁺ + H₂O", "free_energy_at_25_C_kJ_per_mol": {"ωB97M-V": -153.8, "PBE0-D3(BJ)": -121.1, "r²SCAN-D4": -138.8, "LC-ωPBE-D3(BJ)": -149.3, "ωB97M-V in C-PCM": -196.6}, "energy_without_thermal_terms_by_ωB97M-V_kJ_per_mol": -224.7, "centre": "Hf6", "centre's_charge": 1.75, "centre's_neighbours": [{"atoms": "Hf6–O5", "group": "OH(Hf), which leaves", "length_ang": 2.182, "bond_order": 0.45, "charge": -0.81, "hydrogen_bonds_accepted": 0}, {"atoms": "Hf6–O7", "group": "OH", "length_ang": 2.011, "bond_order": 0.85, "charge": -0.86, "hydrogen_bonds_accepted": 0, "angle_from_the_leaving_atom": 165}, {"atoms": "Hf6–O8", "group": "OH", "length_ang": 2.003, "bond_order": 0.86, "charge": -0.86, "hydrogen_bonds_accepted": 0, "angle_from_the_leaving_atom": 94}, {"atoms": "Hf6–O9", "group": "OH₂", "length_ang": 2.284, "bond_order": 0.34, "charge": -0.72, "hydrogen_bonds_accepted": 0, "angle_from_the_leaving_atom": 84}, {"atoms": "Hf6–O12", "group": "OH", "length_ang": 2.047, "bond_order": 0.72, "charge": -0.83, "hydrogen_bonds_accepted": 1, "angle_from_the_leaving_atom": 87}, {"atoms": "Hf6–O13", "group": "OH₂", "length_ang": 2.267, "bond_order": 0.36, "charge": -0.72, "hydrogen_bonds_accepted": 0, "angle_from_the_leaving_atom": 79}]}, {"point": "saddle 1", "what": "Between the two ends of its descents, Hf6–O5 breaks.", "unstable_mode_per_cm": "105i", "that_mode_mostly_changes": ["O5–Hf6"], "free_energy_at_25_C_kJ_per_mol": {"ωB97M-V": -93.3, "PBE0-D3(BJ)": -68.4, "r²SCAN-D4": -85.7, "LC-ωPBE-D3(BJ)": -89.7, "ωB97M-V in C-PCM": -128.4}, "energy_without_thermal_terms_by_ωB97M-V_kJ_per_mol": -162.0, "centre": "Hf6", "centre's_charge": 1.81, "centre's_neighbours": [{"atoms": "Hf6–O5", "group": "OH(Hf), which leaves", "length_ang": 2.985, "bond_order": 0.08, "charge": -0.81, "hydrogen_bonds_accepted": 1}, {"atoms": "Hf6–O7", "group": "OH", "length_ang": 2.068, "bond_order": 0.67, "charge": -0.84, "hydrogen_bonds_accepted": 1, "angle_from_the_leaving_atom": 75}, {"atoms": "Hf6–O8", "group": "OH", "length_ang": 2.036, "bond_order": 0.74, "charge": -0.89, "hydrogen_bonds_accepted": 1, "angle_from_the_leaving_atom": 63}, {"atoms": "Hf6–O9", "group": "OH₂", "length_ang": 2.272, "bond_order": 0.35, "charge": -0.72, "hydrogen_bonds_accepted": 0, "angle_from_the_leaving_atom": 81}, {"atoms": "Hf6–O12", "group": "OH", "length_ang": 1.977, "bond_order": 0.94, "charge": -0.83, "hydrogen_bonds_accepted": 0, "angle_from_the_leaving_atom": 172}, {"atoms": "Hf6–O13", "group": "OH", "length_ang": 2.046, "bond_order": 0.72, "charge": -0.82, "hydrogen_bonds_accepted": 1, "angle_from_the_leaving_atom": 87}], "other_imaginary_modes_counted_as_real_per_cm": ["34i"]}, {"point": "the products' complex", "molecules": "HfH₉O₆⁺ + HfH₈O₆", "free_energy_at_25_C_kJ_per_mol": {"ωB97M-V": -133.6, "PBE0-D3(BJ)": -101.1, "r²SCAN-D4": -120.5, "LC-ωPBE-D3(BJ)": -129.7, "ωB97M-V in C-PCM": -183.3}, "energy_without_thermal_terms_by_ωB97M-V_kJ_per_mol": -189.6, "centre": "Hf6", "centre's_charge": 1.74, "centre's_neighbours": [{"atoms": "Hf6–O5", "group": "OH(Hf), which leaves", "length_ang": 6.274, "bond_order": 0, "charge": -0.87, "hydrogen_bonds_accepted": 0}, {"atoms": "Hf6–O7", "group": "OH", "length_ang": 2.062, "bond_order": 0.67, "charge": -0.84, "hydrogen_bonds_accepted": 1}, {"atoms": "Hf6–O8", "group": "OH", "length_ang": 2.044, "bond_order": 0.72, "charge": -0.82, "hydrogen_bonds_accepted": 1}, {"atoms": "Hf6–O10", "group": "OH₂", "length_ang": 2.321, "bond_order": 0.31, "charge": -0.69, "hydrogen_bonds_accepted": 0}, {"atoms": "Hf6–O11", "group": "OH", "length_ang": 2.007, "bond_order": 0.85, "charge": -0.86, "hydrogen_bonds_accepted": 0}, {"atoms": "Hf6–O12", "group": "OH", "length_ang": 2.038, "bond_order": 0.74, "charge": -0.82, "hydrogen_bonds_accepted": 1}, {"atoms": "Hf6–O13", "group": "OH₂", "length_ang": 2.32, "bond_order": 0.31, "charge": -0.69, "hydrogen_bonds_accepted": 0}]}], "barrier": {"at_25_C_kJ_per_mol": {"ωB97M-V": 60.4, "PBE0-D3(BJ)": 52.7, "r²SCAN-D4": 53.1, "LC-ωPBE-D3(BJ)": 59.5, "ωB97M-V in C-PCM": 68.2}, "range_over_the_methods_kJ_per_mol": 15.5, "that_range_as_percent_of_ωB97M-V's_barrier": 26, "by_ωB97M-V_it_runs": "from the reactants' complex to saddle 1", "its_parts_by_ωB97M-V_kJ_per_mol": {"energy_in_a_vacuum": 76.9, "the_continuum": -14.2, "zero_point_energy": -3.5, "thermal_enthalpy": -1.8, "minus_T_times_entropy": 2.9}, "the_same_rise_by_the_structures'_B3LYP-D4_kJ_per_mol": 50.2}, "rates": [{"celsius": 25, "barrier_by_ωB97M-V_kJ_per_mol": 60.4, "log10_of_the_rate_per_second_with_1_mol_per_L_of_etchant": {"ωB97M-V": 2.2, "PBE0-D3(BJ)": 3.6, "r²SCAN-D4": 3.5, "LC-ωPBE-D3(BJ)": 2.4, "ωB97M-V in C-PCM": 0.8}}, {"celsius": 80, "barrier_by_ωB97M-V_kJ_per_mol": 61.1, "log10_of_the_rate_per_second_with_1_mol_per_L_of_etchant": {"ωB97M-V": 3.8, "PBE0-D3(BJ)": 5.0, "r²SCAN-D4": 4.9, "LC-ωPBE-D3(BJ)": 4.0, "ωB97M-V in C-PCM": 2.7}}, {"celsius": 160, "barrier_by_ωB97M-V_kJ_per_mol": 62.3, "log10_of_the_rate_per_second_with_1_mol_per_L_of_etchant": {"ωB97M-V": 5.4, "PBE0-D3(BJ)": 6.4, "r²SCAN-D4": 6.3, "LC-ωPBE-D3(BJ)": 5.5, "ωB97M-V in C-PCM": 4.5}}], "net_reaction": {"about": "That bond's reaction with the neutral reagent, between separate molecules in the continuum with no explicit water, each at 1 mol/L but for water, which is pure. Against eight measured equilibria, ωB97M-V's net reactions are 28 kJ/mol (109%) too favourable for the four in which HF replaces a borate's OH, and 6 (47%) off on average for the rest.", "smiles": "O + [OH][Hf]([OH])([OH])[O][Hf]([OH])([OH])[OH] >> [OH][Hf]([OH])([OH])[OH] + [OH][Hf]([OH])([OH])[OH]", "free_energy_at_25_C_kJ_per_mol": {"ωB97M-V": 4.7, "PBE0-D3(BJ)": 6.4, "r²SCAN-D4": 6.4, "LC-ωPBE-D3(BJ)": 4.1, "CCSD(T)": 12.6, "ωB97M-V in C-PCM": 1.8}, "energy_without_thermal_terms_by_ωB97M-V_kJ_per_mol": 36.6}, "starts_in_the_search": 12113, "series": ["M(OH)₃–OM(OH)₃, in which what changes is the element M", "Hf(OH)₃ bound to a metal through O, in which what changes is the group that leaves", "Hf(OH)₃–OHf(OH)₃ with each etchant"], "structures_ang": {"the separate cluster": ["O -1.800 1.002 2.934", "Hf -0.548 -0.175 1.911", "O -1.511 -1.560 0.855", "O 0.728 -0.978 3.224", "O 0.408 0.819 0.498", "Hf 0.603 0.547 -1.441", "O 2.437 0.015 -1.981", "O -0.698 -0.933 -1.832", "O 0.066 2.229 -2.377", "H -2.575 1.449 2.565", "H -1.360 -1.530 -0.115", "H 1.362 -1.684 3.034", "H 3.184 -0.222 -1.414", "H -0.691 -1.492 -2.621", "H 0.396 2.512 -3.241"], "the reactants' complex": ["O 0.253 -0.458 2.302", "Hf -1.245 0.572 1.373", "O -2.395 -1.058 0.966", "O 0.150 2.364 1.286", "O -0.430 0.336 -0.606", "Hf 1.578 0.118 -1.432", "O 3.376 -0.576 -2.006", "O 1.116 0.999 -3.170", "O 1.960 -1.106 0.458", "O -2.644 1.970 0.167", "O -1.129 -2.942 -0.486", "O 2.074 1.781 -0.347", "O 0.636 -1.837 -2.086", "O -2.173 1.329 2.936", "H 0.718 -0.089 3.067", "H -3.102 -1.365 1.551", "H 0.471 2.718 2.130", "H 0.962 2.211 0.693", "H 1.036 0.603 -4.048", "H 1.320 -0.916 1.222", "H -3.040 2.724 0.634", "H -1.105 0.192 -1.286", "H 3.954 -1.193 -1.538", "H 2.009 -2.069 0.361", "H -1.638 -2.269 0.045", "H -1.797 -3.465 -0.953", "H -2.337 2.309 -0.690", "H 1.231 -2.538 -2.393", "H -0.052 -2.271 -1.486", "H -2.734 1.973 3.381", "H 2.977 1.953 -0.044"], "saddle 1": ["O -0.034 -1.598 -3.102", "Hf 0.260 0.083 -2.072", "O -0.743 1.330 -3.254", "O 1.744 -0.878 -0.697", "O -1.063 -0.195 -0.565", "Hf -0.308 0.373 2.267", "O 0.922 -1.190 1.700", "O -1.939 1.349 1.539", "O -1.750 -1.345 2.628", "O -1.925 -2.561 0.316", "O 2.200 0.389 -3.290", "O -0.058 0.670 4.205", "O 1.012 1.744 1.517", "O 1.116 1.905 -1.043", "H 0.348 -2.483 -3.049", "H -0.891 2.284 -3.246", "H 2.674 -0.605 -0.698", "H 1.458 -1.024 0.280", "H -1.926 2.315 1.480", "H -2.619 -1.113 2.993", "H -2.811 -2.748 -0.028", "H -1.625 0.495 -0.160", "H 0.652 -2.111 1.830", "H -1.918 -1.900 1.801", "H 2.866 1.009 -2.949", "H 2.686 -0.401 -3.579", "H -1.637 -1.713 -0.126", "H 1.882 1.873 1.923", "H 1.100 1.885 -0.022", "H 0.769 2.768 -1.320", "H -0.441 1.394 4.720"], "the products' complex": ["O -3.713 1.089 -1.835", "Hf -1.728 1.248 -2.106", "O -1.438 1.893 0.033", "O -1.598 3.184 -2.627", "O -1.607 0.470 -3.954", "Hf 1.263 -0.552 1.531", "O 0.445 -1.769 0.082", "O -0.459 0.470 1.941", "O -1.592 -0.786 -1.138", "O 3.050 -1.980 1.136", "O 2.393 -0.059 3.115", "O 1.895 0.841 0.184", "O 0.504 -2.234 2.938", "O 0.507 1.076 -1.972", "H -4.194 1.258 -1.013", "H -1.139 2.801 0.187", "H -2.245 3.884 -2.469", "H 0.970 0.581 -2.664", "H -1.084 0.235 2.641", "H -2.381 -1.133 -0.697", "H 3.172 -2.358 0.250", "H -1.513 -0.463 -4.186", "H 0.690 -2.667 -0.177", "H -0.779 -1.192 -0.671", "H -1.073 1.322 0.795", "H 3.072 -0.517 3.627", "H 3.931 -1.727 1.454", "H 0.999 -2.470 3.739", "H 0.154 -3.061 2.570", "H 1.064 1.005 -1.121", "H 2.435 1.612 0.407"]}, "run_times": ["search by a learned potential (OrbMol-v2) plus a model of solvation (31 atoms): 822 s on 32 vCPUs (Intel Xeon).", "convergence of saddles, with the descents to their ends, by B3LYP-D4 in C-PCM water, in PySCF, 3 runs (31 atoms): 729 to 1,724 s each on 16 vCPUs (Intel Xeon).", "relaxation of the lowest candidates by B3LYP-D4 in C-PCM water, in PySCF, 4 runs (31 atoms): 571 to 799 s each on 16 vCPUs (AMD EPYC, Intel Xeon).", "search by a learned potential (OrbMol-v2) plus a model of solvation, 5 runs (15 to 31 atoms): 150 to 740 s each on 16 vCPUs (AMD EPYC, Intel Xeon).", "vibrations by B3LYP-D4 in C-PCM water, in PySCF, 3 runs (31 atoms): 1,220 to 1,679 s each on 32 vCPUs (AMD EPYC, Intel Xeon).", "def2-TZVPD single points in PySCF, in four functionals in SMD water, and in ωB97M-V also in C-PCM and a vacuum, 7 runs (31 atoms): 1,005 to 1,795 s each on 8 vCPUs (AMD EPYC, Intel Xeon).", "relaxation of the lowest candidates by B3LYP-D4 in C-PCM water, in PySCF (15 atoms): 427 s on 8 vCPUs (AMD EPYC).", "vibrations by B3LYP-D4 in C-PCM water, in PySCF (15 atoms): 311 s on 16 vCPUs (AMD EPYC).", "relaxation of the lowest candidates by B3LYP-D4 in C-PCM water, in PySCF, 3 runs (3 to 16 atoms): 17 to 189 s each on 4 vCPUs (AMD EPYC).", "vibrations by B3LYP-D4 in C-PCM water, in PySCF, 3 runs (3 to 16 atoms): 7 to 362 s each on 4 vCPUs (AMD EPYC).", "search by a learned potential (OrbMol-v2) plus a model of solvation, 2 runs (3 to 9 atoms): 10 to 290 s each on 4 vCPUs (AMD EPYC).", "def2-TZVPD single points in PySCF, in four functionals in SMD water, and in ωB97M-V also in C-PCM and a vacuum, 4 runs (3 to 16 atoms): 18 to 422 s each on 4 vCPUs (AMD EPYC)."]}